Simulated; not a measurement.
{"formula": "Mg2TiO4", "space_group": "Imma", "property": "lattice thermal conductivity", "of": {"temperature_K": 300}, "method": {"name": "harmonic phonons by finite displacements in r²SCAN", "program": "Our DFT code for the forces and phonopy 4.13 for the interpolation, with our own scripts for the force constants and sums", "known_error": "In our tests of r²SCAN, 11 of 136 crystals with a measured structure had an imaginary mode, and in 7 crystals whose lowest mode was at 20i to 73i cm⁻¹, VASP's lay within 9 cm⁻¹ of it."}, "notes": ["The remaining notes are on the crystal's structure and ground state.", "In a wide-gap oxide of Ti, V, Nb, Ta, Mo or W, the gap in r²SCAN is typically 0 to 15% below the measured edge of absorption, by our tests."], "caution": "The crystal's structure or ground state is in some doubt; see the notes after the results.", "structure": {"cell": {"a": 5.932, "b": 5.97, "c": 8.461}, "sites": [["Mg", "4c", 0.25, 0.25, 0.25], ["Mg", "4e", 0, 0.25, 0.636], ["Ti", "4a", 0, 0, 0], ["O", "8h", 0, 0.0147, 0.2272], ["O", "8i", 0.2247, 0.25, 0.0021]], "relaxed_in": "r²SCAN", "starting_structure": "a calculated one from the Materials Project"}, "values": {"conductivity_W_per_m_K": null}, "ground_state": {"method": "r²SCAN", "program": "our DFT code", "energy_above_hull_meV_per_atom": 26, "magnetic_order": "none"}, "notes_on_the_results": {"notes": ["No conductivity was calculated, since the Boltzmann equation needs every phonon to be real.", "There are imaginary modes at 3 of the 5 wavevectors that were calculated. The lowest calculated mode is 37i cm⁻¹ at Γ. It has 70% of its kinetic energy on Ti and 21% on O, and moves the atoms mostly along b. Ti moves furthest. So the crystal would distort at 0 K, unless zero-point motion prevents it. Heat can make such a structure stable, which harmonic phonons can't show. The interpolation between the waves goes down to 61i cm⁻¹, which may be its own error.", "The remaining notes are on the crystal's structure and ground state.", "Another structure of this formula, one from the Materials Project in space group P4_122, lies 21 meV per atom below the crystal."]}, "run_times": {"this_property": ["Our DFT code, r²SCAN single point, 19 runs (14 atoms, 128 k-points): 13 to 51 s each on 4 vCPUs, summing to 8.4 min.", "Our DFT code, r²SCAN single point, 45 runs (28 atoms, 64 k-points): 10 to 33 s each on 16 vCPUs, summing to 12 min.", "Our DFT code, r²SCAN single point (28 atoms, 64 k-points): 3 s on one H100 GPU.", "Our DFT code, r²SCAN DFPT permittivity and Born charges with their ground state (14 atoms, 4×4×4 k-mesh, further k-points of its own for the field's response): 9 s on 16 vCPUs (AMD EPYC).", "phonopy, phonon spectrum and thermal properties from given force constants (14 atoms): 6 s on 4 vCPUs (AMD EPYC).", "phonopy, phonon density of states from given force constants (14 atoms): 4 s on 4 vCPUs (AMD EPYC).", "Together these used 3.9 vCPU-hours and 3 s of an H100."]}}